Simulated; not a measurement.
{"formula": "Se", "space_group": "P3_121", "property": "point defect", "of": {"defect": "Se vacancy"}, "method": {"name": "r²SCAN+rVV10 supercell at one k-point, searched from several starting structures in PBEsol, corrected for its size, and set against HSE06's band edges", "program": "VASP 6.6.1, with our DFT code for the band edges and the permittivity, and pydefect 0.10.1 for the correction", "known_error": "This sort of defect wasn't checked systematically, but donors' levels deeper than 0.1 eV were 0.4 eV from measured ones on average, and anion vacancies' 0.6 eV; formation energies were 0.5 eV off for Schottky and Frenkel pairs, nearly all in halides, and a like calculation of neutral oxygen vacancies was 0.8 eV off."}, "notes": ["Charges from +2 to −2 were calculated, in a supercell of 54 atoms whose images lie 12.5 Å apart. There, at one mean-value k-point, away from Γ, VASP relaxed 16 defect structures with PBEsol, and then, with r²SCAN+rVV10, the best at each charge that the defect held. A relaxation stops, often at its first step in the second functional, once it is predicted to gain under 4 meV more in the first or 8 meV in the second, and that gain is counted. One that runs out of steps may have up to 50 meV left. The size correction (after Kumagai and Oba) uses a static permittivity of 9.9 to 15.6 by axis."], "caution": "Some of these results are doubtful; see the notes after them.", "structure": {"cell": {"a": 4.299, "c": 5.036}, "sites": [["Se", "3a", 0.2282, 0, "1/3"]], "relaxed_in": "r²SCAN+rVV10", "starting_structure": "a measured one from the Crystallography Open Database"}, "values": {"host_band_gap_eV": 1.57, "stable_charges": [1, 0, -1, -2], "transition_levels": [{"charges": "+1/0", "above_valence_band_eV": 0.21, "below_conduction_band_eV": 1.36}, {"charges": "0/-1", "above_valence_band_eV": 0.51, "below_conduction_band_eV": 1.06}, {"charges": "-1/-2", "above_valence_band_eV": 1.04, "below_conduction_band_eV": 0.53}], "formation_energy_with_fermi_level_at_valence_band_top_eV": {"+2": 1.24, "+1": 1.17, "0": 1.38, "-1": 1.88, "-2": 2.92}, "formation_energy_with_fermi_level_in_mid_gap_eV": 1.1, "growth_for_these_energies": {"favours_the_defect": "most", "chemical_potentials_from_elements_at_0_K_eV": {"Se": 0.0}}, "unpaired_electrons": {"+1": 1, "0": 0, "-1": 1, "-2": 0}, "capture_of_a_carrier": {"charge_before": -2, "captures": "hole", "zero_phonon_line_eV": 1.04, "relaxation_energy_eV": 0.37, "mean_phonon_energy_meV": 10, "huang_rhys_factor": 35.3, "classical_barrier_to_nonradiative_capture_eV": 0.31, "emission_peak_if_radiative_eV": 0.68, "emission_width_at_300_K_eV": 0.33}}, "ground_state": {"method": "r²SCAN+rVV10", "program": "our DFT code", "energy_above_hull_meV_per_atom": 0, "magnetic_order": "none"}, "notes_on_the_results": {"notes": ["From another starting structure this defect rearranged the whole cell, so a lower form exists, its energies are upper limits, and its levels may be wrong.", "Aligned by the mean electrostatic potential, HSE06's valence-band top lies 0.20 eV below r²SCAN+rVV10's, and its conduction-band bottom 0.31 eV above r²SCAN+rVV10's, whose gap is 1.06 eV with the supercell's settings. Unless it is said below, a deep level stays put while those edges move, so its depth changes by that edge's shift.", "At a charge of 0, its 2 nearest Se (at first 2.39 Å away) move about 0.45 Å inwards. At a charge of −1, with one unpaired electron and 62% of the atoms' spin on two Se, its 2 nearest Se (at first 2.39 Å away) move about 0.3 Å inwards. At a charge of +1, with one unpaired electron and 66% of the atoms' spin on two Se, its 2 nearest Se (at first 2.39 Å away) move by up to 0.7 Å outwards and 0.1 Å inwards. At a charge of −2, its 2 nearest Se (at first 2.39 Å away) move by 0.4 to 0.8 Å inwards.", "At a charge of +2 it or the atoms near it can rearrange, but the best such structure that was found misses being stable by 0.07 eV where it comes nearest: its 2 nearest Se (at first 2.39 Å away) move about 0.7 Å outwards.", "At a charge of −2 the defect can capture a hole from the valence-band top, which frees 1.04 eV. The atoms then move, by 8.2 amu^½ Å in mass-weighted distance, and give 0.37 eV to phonons, so the emission peaks at 0.68 eV. By the forces that set off that motion, the phonons' mean energy is 10 meV, and so the Huang–Rhys factor is 35. That makes the band 0.15 eV wide at half its height in the cold, and 0.33 eV at 300 K. The two states' parabolas cross 0.31 eV up, which is the classical barrier to capture without light. Any error in HSE06's gap passes into these energies. Stiff modes rule the phonons' mean energy, so the Huang–Rhys factor is a lower bound. In our tests in GaN, this method's emission peaks were 0.15 to 0.9 eV too low.", "With the Fermi level less than 0.11 eV below the conduction-band bottom its energy is below zero, so it would form until it had pushed the Fermi level back.", "The remark that a lower form exists rests on a run at a charge of −4, beyond the charges that were calculated here. So a further charge may be stable, but that doesn't show a lower form at any of these.", "The remaining notes are on the crystal's structure and ground state.", "At its size, the gap in r²SCAN+rVV10 is typically 20 to 40% too narrow, by our tests, and can be under half the real one."]}, "run_times": {"this_property": ["Our DFT code, r²SCAN single point, 2 runs (3 atoms): 6 s (135 k-points) and 7 s (486 k-points) on 4 vCPUs (AMD EPYC).", "Our DFT code, r²SCAN single point with band energies, 6 runs (3 atoms): from 5 s (135 k-points, bands at 32 k-points) to 8 s (135 k-points, bands at 106 k-points) on 4 vCPUs (AMD EPYC), summing to 39 s.", "Our DFT code, HSE06 single point with band energies (3 atoms, 243 k-points, bands at 5 k-points): 43 s on 16 vCPUs (AMD EPYC).", "Our DFT code, r²SCAN DFPT Γ-point phonons, permittivity and Born charges with their ground state (3 atoms, 288 k-points, 12×12×12 k-mesh for the density and further k-points of its own for the field's response): 79 s on 4 vCPUs (AMD EPYC).", "pydefect, finite-size charge corrections, 18 runs: 2 to 4 s each on 4 vCPUs, summing to 44 s.", "Its runs, timed or not, include those on the perfect crystal, and any on an element, but not those behind its hull of competing phases."]}}